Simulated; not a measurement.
{"formula": "PdPtAu2", "space_group": "R3m", "property": "Mössbauer parameters", "of": {"nucleus": "197Au"}, "method": {"name": "r²SCAN", "program": "dft", "known_error": "Those of linear gold(I) were 11 to 38% too small, and those of square-planar gold(III) up to 1.9 mm/s off, most of all where the measured one is near zero."}, "notes": ["Spin–orbit coupling is left out, which can move the gradients at and beside Pt and Au. In our tests it moved some heavy elements' by next to nothing, and Bi's in Bi₂Se₃ by over half."], "values": {"sites": {"Au1": {"isomer_shift_mm_per_s": null, "quadrupole_splitting_mm_per_s": -0.12, "Vzz_1e21_V_per_m2": -1.14, "asymmetry": 0, "Vzz_axis": "along c"}, "Au2": {"isomer_shift_mm_per_s": null, "quadrupole_splitting_mm_per_s": -0.18, "Vzz_1e21_V_per_m2": -1.65, "asymmetry": 0, "Vzz_axis": "along c"}}}, "structure": {"cell": {"a": 2.822, "c": 28.309}, "sites": [["Pd", "3a", 0, 0, 0], ["Pt", "3a", 0, 0, 0.1672], ["Au", "3a", 0, 0, 0.4156], ["Au", "3a", 0, 0, 0.585]], "relaxed_in": "r²SCAN", "starting_structure": "a calculated one from the Alexandria database"}, "ground_state": {"method": "r²SCAN", "program": "dft", "energy_above_hull_meV_per_atom": 66, "magnetic_order": "none"}, "notes_on_the_results": {"notes": ["The parameters are for atoms at rest. Velocities are for the γ ray of 77.3 keV. The splitting has the sign of eQVzz, for the ground level's tabulated quadrupole moment Q of +547 mb (Stone, IAEA, INDC(NDS)-0833, 2021). A site's number counts its element's sites in the structure's order.", "At Au1 the isomer shift comes out as −0.60 mm/s.", "At Au2 the isomer shift comes out as −0.56 mm/s.", "By Löwdin's projections in the DFT code, Au1's d orbitals hold 9.74 electrons, and dxy + dx²−y² − (dxz + dyz)/2 − dz² is +0.01, with z along the axis of Vzz; Au2's d orbitals hold 9.74 electrons, and dxy + dx²−y² − (dxz + dyz)/2 − dz² is +0.01, with z along the axis of Vzz. These counts move charge from anions to cations, so they compare only between sites with like neighbours, and to about 0.03 electron. A positive imbalance makes Vzz more positive, but uneven p orbitals, which aren't counted, often outweigh it.", "The isomer shift is against a source in Pt, from the density at the nucleus by a straight line that is fitted to the measured shifts of 12 sites. It misses those by nearly a fifth of their range, so the shift isn't given as a value."]}, "run_times": {"this_property": ["r²SCAN single point with electric field gradients (4 atoms, 16,000 k-points): 3.4 min on 4 vCPUs (Intel Xeon).", "r²SCAN single point with electric field gradients on a coarser k-mesh as a check (4 atoms, 6,912 k-points): 56 s on 4 vCPUs (Intel Xeon).", "r²SCAN single point (4 atoms, 3,456 k-points): 59 s on 4 vCPUs (Intel Xeon).", "Together these used 21 vCPU-minutes."]}}